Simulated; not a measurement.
{"formula": "YAs3O9", "space_group": "Cc", "property": "band gap under pressure", "method": {"name": "r²SCAN, from cells of slightly less and more volume with the shape and atoms relaxed, at 0 K", "program": "dft", "known_error": "In our tests of r²SCAN on nine mostly stiff crystals without moments, the gap's dE/d ln V was on average 1.0 eV from the measured one and its dE/dP 7 meV per GPa, though a soft crystal's error per GPa can be many times that."}, "notes": ["The remaining notes are on the crystal's structure and ground state.", "The gap in r²SCAN is typically 20 to 30% too narrow, by our tests."], "caution": "Some of these results are doubtful; see the notes after them.", "values": {"gap_slope_with_pressure_meV_per_GPa": 5.5, "gap_slope_with_log_volume_eV": -0.16, "least_direct_gap_slope_with_log_volume_eV": -0.26, "hydrostatic_bulk_modulus_GPa": 28.5}, "structure": {"cell": {"a": 14.724, "b": 6.96, "c": 10.48, "beta": 128.08}, "sites": [["Y", "4a", 0, 0.2298, 0], ["As", "4a", 0.1464, 0.4187, 0.8317], ["As", "4a", 0.2606, 0.0714, 0.7826], ["As", "4a", 0.3542, 0.3905, 0.6691], ["O", "4a", 0.0558, 0.3177, 0.8525], ["O", "4a", 0.0982, 0.4853, 0.1577], ["O", "4a", 0.1304, 0.0138, 0.6216], ["O", "4a", 0.2212, 0.4001, 0.4761], ["O", "4a", 0.2581, 0.2569, 0.8939], ["O", "4a", 0.3413, 0.1626, 0.7252], ["O", "4a", 0.3435, 0.0946, 0.4151], ["O", "4a", 0.3607, 0.4456, 0.287], ["O", "4a", 0.463, 0.3802, 0.6642]], "relaxed_in": "r²SCAN", "starting_structure": "a guess, made by putting other elements into another crystal's structure, and relaxing or resizing it with learned potentials"}, "ground_state": {"method": "r²SCAN", "program": "dft", "energy_above_hull_meV_per_atom": 46, "band_gap_eV": 4.22, "magnetic_order": "none"}, "notes_on_the_results": {"notes": ["With 2% less and more volume (steps of 0.02 in ln V), and the shape and atoms relaxed, the pressure changes by +0.58 and −0.56 GPa, which is a bulk modulus of 28.5 GPa. Each 1% of volume changes a by 0.26%, b by 0.21% and c by 0.30%, and the angles too.", "The r²SCAN gap changes by +1 meV when squeezed and by −5 meV when stretched, so dE/d ln V is −0.16 eV and dE/dP is 5.5 meV per GPa. The two sides differ, so that slope is rough.", "The least direct gap changes by +3 meV when squeezed and by −7 meV when stretched, so its dE/d ln V is −0.26 eV and its dE/dP is 9.2 meV per GPa. The two sides differ, so that slope is rough.", "A slope of under 1 eV in the volume is within the method's error, so even its sign is unsure."]}, "run_times": {"this_property": ["r²SCAN relaxation in a fixed cell, 7 runs (26 atoms, 96 k-points): from 27 s (2 steps) to 62 s (6 steps) on 16 vCPUs (AMD EPYC), summing to 5.7 min.", "r²SCAN single point with band energies, 3 runs (26 atoms, 24 k-points): from 12 s (bands at 51 k-points) to 20 s (bands at 56 k-points) on 16 vCPUs (AMD EPYC), summing to 45 s.", "Together these used 1.7 vCPU-hours."]}}